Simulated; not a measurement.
{"formula": "Pd5AlGe", "space_group": "P4/mmm", "property": "plasma frequency and Fermi velocity", "method": {"name": "r²SCAN", "program": "The DFT code and BoltzTraP2 26.3.1", "known_error": "In our tests on 28 metals, its plasma frequencies missed the measured ones by 13% in the median and were mostly too high, most of all in the magnets Fe and FeSn, at 1.7 and 2.6 times the measured."}, "notes": ["BoltzTraP2 interpolated the bands from 450 irreducible k-points. The sums over the Fermi surface are at 300 K, without spin–orbit coupling. The plasma frequency is Drude's, unscreened. All electrons are taken to have one mean free path λ, which isn't calculated. Correlations that make electrons heavier are left out."], "structure": {"cell": {"a": 3.968, "c": 6.791}, "sites": [["Pd", "1a", 0, 0, 0], ["Pd", "4i", 0, 0.5, 0.2769], ["Al", "1c", 0.5, 0.5, 0], ["Ge", "1b", 0, 0, 0.5]], "relaxed_in": "r²SCAN", "starting_structure": "a calculated one from the Alexandria database"}, "values": {"plasma_frequency_eV": 5.32, "rms_fermi_velocity_1e5_m_per_s": 8.03, "resistivity_times_mean_free_path_1e-16_ohm_m2": 14.6, "lowest_plasma_frequency_eV": 5.03, "highest_plasma_frequency_eV": 5.86, "resistivity_times_mean_free_path_along_best_axis_1e-16_ohm_m2": 12.2, "resistivity_times_mean_free_path_along_worst_axis_1e-16_ohm_m2": 16.2}, "ground_state": {"method": "r²SCAN", "program": "dft", "energy_above_hull_meV_per_atom": 17, "magnetic_order": "none"}, "notes_on_the_results": {"notes": ["The plasma frequency is 5.03 eV in the ab plane and 5.86 along c, with a root mean square of 5.32. On their own k-mesh, these sums have 0.26 states per eV and atom at the Fermi level.", "The resistivity times λ is 16.2 × 10⁻¹⁶ Ω m² in the ab plane and 12.2 along c, with a harmonic mean of 14.6."]}, "run_times": {"this_property": ["r²SCAN single point with band energies, 2 runs (7 atoms, 392 k-points): 16 s (bands at 192 k-points) and 17 s (bands at 84 k-points) on 4 vCPUs (AMD EPYC).", "r²SCAN single point with band energies, 3 runs (7 atoms, 392 k-points): from 11 s (bands at 320 k-points) to 13 s (bands at 450 k-points) on 16 vCPUs (AMD EPYC), summing to 35 s.", "BoltzTraP2, band interpolation and Boltzmann transport, 3 runs (7 atoms, 6 bands): from 9 s (84 irreducible k-points) to 11 s (192 irreducible k-points) on 4 vCPUs (AMD EPYC), summing to 29 s.", "Together these used 13 vCPU-minutes."]}}